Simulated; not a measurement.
{"formula": "Zr5Fe4Au", "space_group": "P4/mmm", "property": "Mössbauer parameters", "of": {"nucleus": "197Au"}, "method": {"name": "r²SCAN", "program": "dft", "known_error": "Those of linear gold(I) were 11 to 38% too small, and those of square-planar gold(III) up to 1.9 mm/s off, most of all where the measured one is near zero. These runs use the DFT code's usual PAW data, as the ground state did."}, "notes": ["The hyperfine field rests on the calculated magnetic order, leaves out its orbital and dipolar parts, which can be as large, and isn't given as a value. It has hardly been tested at this nucleus, and may be several times off.", "Spin–orbit coupling is left out, which can move the gradients at and beside Au. In our tests it moved some heavy elements' by next to nothing, and Bi's in Bi₂Se₃ by over half.", "The gradients are those of the magnetic state, whose order, uneven filling of the orbitals or slight distortion can give a site a gradient or an asymmetry that the structure's symmetry forbids.", "The line was fitted to shifts from −1.47 to +2.45 mm/s, so one outside that range may be further off.", "The remaining notes are on the crystal's structure and ground state.", "r²SCAN puts the magnetic metals Cr, Fe and Co too low in energy beside many of their compounds, so one that has been made can seem unstable, most of all where that element is among its competing phases.", "r²SCAN can give a metal moments that are too large, or that the real one lacks, and can choose the wrong order."], "structure": {"cell": {"a": 3.238, "c": 16.561}, "sites": [["Zr", "1a", 0, 0, 0], ["Zr", "2g", 0, 0, 0.1935], ["Zr", "2g", 0, 0, 0.3847], ["Fe", "2h", 0.5, 0.5, 0.0963], ["Fe", "2h", 0.5, 0.5, 0.2929], ["Au", "1d", 0.5, 0.5, 0.5]], "relaxed_in": "r²SCAN", "starting_structure": "a guess, made by putting other elements into a known structure and scaling its cell"}, "values": {"sites": {"Au": {"isomer_shift_mm_per_s": null, "quadrupole_splitting_mm_per_s": -1.84, "Vzz_1e21_V_per_m2": -17.4, "asymmetry": 0, "Vzz_axis": "along c", "contact_hyperfine_field_T": null}}}, "ground_state": {"method": "r²SCAN", "program": "dft", "energy_above_hull_meV_per_atom": 125, "magnetic_order": "antiferromagnetic"}, "notes_on_the_results": {"notes": ["The parameters are for atoms at rest. Velocities are for the γ ray of 77.3 keV. The splitting has the sign of eQVzz, for the ground level's tabulated quadrupole moment Q of +547 mb (Stone, IAEA, INDC(NDS)-0833, 2021).", "At Au the isomer shift comes out as +5.48 mm/s.", "At Au the calculation gives a contact hyperfine field of zero.", "By Löwdin's projections in the DFT code, Au's d orbitals hold 9.56 electrons, and dxy + dx²−y² − (dxz + dyz)/2 − dz² is +0.02, with z along the axis of Vzz. These counts move charge from anions to cations, so they compare only between sites with like neighbours, and to about 0.03 electron. A positive imbalance makes Vzz more positive, but uneven p orbitals, which aren't counted, often outweigh it.", "The isomer shift is against a source in Pt, from the density at the nucleus by a straight line that is fitted to the measured shifts of 12 sites. It misses those by nearly a fifth of their range, so the shift isn't given as a value."]}, "run_times": {"this_property": ["r²SCAN single point with electric field gradients (20 atoms, 578 k-points, spin-polarised): 5.3 min on 16 vCPUs (Intel Xeon).", "r²SCAN single point with electric field gradients on a coarser k-mesh as a check (20 atoms, 242 k-points, spin-polarised): 4.8 min on 4 vCPUs (Intel Xeon).", "r²SCAN single point (20 atoms, 242 k-points, spin-polarised): 2.1 min on 16 vCPUs (AMD EPYC).", "Together these used 2.3 vCPU-hours."]}}